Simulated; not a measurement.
{"material": "amorphous Sb₁₁Te₅₀Se₃₉", "nominal_atomic_percent": {"Sb": 11.0, "Se": 39.0, "Te": 50.0}, "how_its_cells_were_made": "A learned potential (a NEP) cooled 6 melts of about 100 atoms (starting temperature 1200 K) at 0.7 K/ps, under 0.3 GPa, and another, PET-MAD, annealed them. VASP, in r²SCAN+rVV10 without spin, then relaxed each glass's atoms and volume at 0 K. The melts were cooled under a load, which was chosen to bring six trial glasses near their measured densities. So fast a quench leaves more disorder than a real glass has, and the composition may really crystallise or unmix.", "cell": "Number 1 of 6. One cell's values scatter about the glass's.", "atoms_in_the_cell": {"Sb": 10, "Se": 38, "Te": 49}, "structure": {"method": "A learned potential's quench, last relaxed in r²SCAN+rVV10 by our DFT code.", "cubic_cell_side_angstrom": 14.716, "positions_angstrom": {"Sb": [[8.39, 5.61, 4.03], [10.24, 9.23, 5.76], [9.8, 5.29, 8.97], [6.03, 7.05, 0.58], [8.76, 5.25, 12.89], [5.04, 4.03, 5.74], [12.88, 12.43, 11.89], [5.3, 3.88, 12.4], [1.56, 3.62, 8.6], [12.83, 7.83, 11.38]], "Se": [[14.64, 2.83, 12.18], [5.84, 4.61, 3.36], [10.32, 3.91, 1.27], [0.51, 11.99, 6.84], [2.57, 3.39, 4.96], [5.62, 13.21, 4.22], [13.16, 0.29, 9.76], [8.32, 12.54, 2.32], [9.29, 8.46, 8.15], [4.44, 6.79, 13.22], [10.19, 2.59, 8.72], [11.81, 11.05, 13.86], [6.59, 3.93, 14.61], [0.74, 12.17, 9.17], [9.32, 11.76, 6.32], [8.43, 1.77, 10.21], [4.84, 1.54, 9.78], [9.44, 3.14, 4.87], [12.88, 3.65, 6.95], [14.71, 5.44, 9.97], [7.23, 4.83, 10.85], [12.05, 5.82, 7.77], [4.12, 6.38, 6.62], [7.85, 5.21, 6.55], [2.52, 13.37, 11.75], [12.78, 7.22, 13.89], [11.0, 6.6, 4.99], [7.89, 7.92, 13.2], [13.6, 4.38, 4.8], [5.97, 9.69, 0.99], [10.99, 5.49, 11.32], [5.94, 1.26, 11.92], [0.43, 0.69, 8.39], [7.51, 0.79, 6.76], [7.49, 10.63, 10.57], [10.63, 9.24, 11.43], [10.7, 14.33, 12.25], [3.51, 9.74, 6.8]], "Te": [[0.36, 5.8, 13.91], [9.19, 14.03, 10.19], [11.36, 11.1, 9.86], [0.01, 10.0, 12.19], [9.25, 13.26, 14.65], [1.84, 14.33, 14.16], [7.87, 1.12, 14.71], [14.58, 11.27, 1.27], [7.09, 0.61, 4.23], [3.84, 1.5, 2.93], [12.66, 0.87, 3.16], [12.85, 9.44, 7.11], [12.25, 12.99, 0.83], [6.93, 7.71, 7.42], [5.11, 13.95, 1.76], [8.58, 9.91, 1.98], [6.58, 13.2, 7.47], [3.71, 10.72, 2.45], [2.68, 3.91, 0.22], [1.26, 0.69, 2.47], [11.77, 7.46, 2.67], [13.98, 0.83, 6.0], [10.69, 13.13, 4.62], [14.28, 8.55, 4.94], [3.03, 1.31, 6.76], [10.25, 2.35, 13.89], [1.85, 6.47, 11.34], [11.9, 13.97, 7.0], [3.81, 5.48, 9.04], [1.3, 9.68, 9.76], [0.4, 3.26, 1.54], [9.59, 7.0, 1.03], [1.31, 12.19, 3.4], [7.47, 8.75, 4.52], [11.43, 10.3, 3.15], [3.4, 6.23, 2.1], [2.33, 2.13, 10.93], [5.89, 8.53, 11.69], [0.71, 6.02, 5.42], [14.1, 0.66, 13.58], [6.39, 12.55, 11.83], [5.62, 10.27, 8.55], [4.06, 13.89, 8.7], [3.01, 12.15, 6.27], [3.92, 11.33, 12.42], [10.07, 1.76, 2.83], [1.24, 7.7, 1.05], [3.35, 8.52, 4.05], [12.42, 2.65, 10.47]]}}, "density": {"method": "The volume that VASP's r²SCAN+rVV10 gave after the learned potential's quench.", "known_error": "It was about 4% under the measured density in 32 chalcogenide glasses and films.", "g_per_cm3": 5.46}, "thermal_conductivity": {"method": "Calculated by the harmonic theory of Allen and Feldman, in r²SCAN+rVV10 without spin, by our plane-wave PAW DFT code. That relaxed the cell's atoms again at its volume, to 0.003 eV/Å, and found its force constants by perturbation theory, at 300 eV and Γ. They were interpolated to 4×4×4 wavevectors. The long-ranged forces of the Born charges are left out in this cell, where the filled and empty levels at that k-point, which may be a defect's, lie within 0.5 eV, and the levels there are smeared by 0.05 eV. A mode's diffusivity sums its couplings to the others by the heat flux, and we gave that sum's delta function a Gaussian's standard deviation of 0.29 meV, which is four spacings of the lower half of the modes. The modes have Bose–Einstein statistics, and the structure is frozen at every temperature. Anharmonicity, the long free paths of sound waves, any electrons' heat and a film's interfaces are left out.", "known_error": "It usually reads low, and it failed its check on changes. For about 35 chalcogenide glasses and films at room temperature, it gave a median of about 0.75 of the measured value, and 0.6 to 1.15 for eight in ten. Most bulk selenides read about 0.7, as did Ge₂Sb₂Te₅, the best-measured film, while one laboratory's films and two Te-rich glasses mostly read high. It followed the changes among bulk Ge–Ga–Se glasses, but among like tellurides it did worse than assuming none. Other temperatures are unchecked, and many such glasses soften or crystallise below 600 K.", "at_300_k_w_per_m_k": 0.165, "along_x_y_and_z_at_300_k_w_per_m_k": [0.162, 0.18, 0.154], "by_temperature_w_per_m_k": {"100 K": 0.154, "150 K": 0.161, "200 K": 0.163, "250 K": 0.165, "300 K": 0.165, "400 K": 0.166, "500 K": 0.166, "600 K": 0.167}}, "run_times": ["r²SCAN+rVV10 relaxation, perturbation theory and Allen–Feldman sums in our DFT code (97 atoms): 1,167 s on 16 vCPUs (AMD EPYC)."]}